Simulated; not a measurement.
{"formula": "HfZrCTe", "space_group": "R3m", "property": "optical response and colour of a metal", "method": {"name": "r²SCAN", "program": "dft", "known_error": "In our tests on 21 metals, its reflectance near 633 nm missed the measured one by 4 percentage points in the median, but by 19 to 28 in copper, TiN and AuAl₂, and in an earlier test by 38 in VN."}, "notes": ["The spectrum is that of independent particles, without local fields or spin–orbit coupling. The free electrons' damping isn't calculated, but taken as 0.1 eV. The transitions between bands are smeared by 0.1 eV, and their lifetimes, which would smooth peaks and dips, are left out.", "A reflectance is a flat surface's at normal incidence, and the colour is that of its mirror reflection in daylight. They and ε are means over polarisations. The film is free-standing and has that mean ε, and the sunlight is AM1.5G. The sphere is far smaller than the wavelength, and a value for a range is a mean over photon energy. The dip is the lowest clear local minimum from 390 to 750 nm, and its place is only rough.", "The lowest plasmon is taken as the first energy at which ε₁ rises through zero with an ε₂ under 2, or under 5 if that zero is sharp. The strongest peak of energy loss can lie far higher. Over 8 eV ε₁ often grazes zero, so the plasmon can be many eV wide, and another zero could have counted. Its energy hasn't been tested against measurement."], "structure": {"cell": {"a": 3.528, "c": 19.898}, "sites": [["Hf", "3a", 0, 0, 0], ["Zr", "3a", 0, 0, 0.2149], ["C", "3a", 0, 0, 0.6135], ["Te", "3a", 0, 0, 0.4412]], "relaxed_in": "r²SCAN", "starting_structure": "a calculated one from the Alexandria database"}, "values": {"unscreened_plasma_energy_of_free_electrons_eV": 2.58, "least_unscreened_plasma_energy_over_polarisations_eV": 2.13, "polarisation_of_plasmon_and_onset": "across c", "lowest_plasmon_eV": 19.17, "interband_onset_eV": null, "reflectance_percent": {"450 nm": 37, "550 nm": 41, "633 nm": 44, "650 nm": 45}, "permittivity_at_633_nm": {"ε1": 5.1, "ε2": 15}, "dip_in_reflectance": {"wavelength_nm": 470, "reflectance_percent": 36}, "interband_ε2": {"0.5 eV": 12, "0.75 eV": 33, "1 eV": 29, "1.25 eV": 24, "1.5 eV": 19, "2 eV": 14, "3 eV": 12, "5 eV": 11}, "colour_CIELAB": {"L*": 70, "a*": 2, "b*": 4, "C*": 5}, "sunlight_absorbed_by_an_opaque_piece_percent": 53, "daylight_through_a_10_nm_film_percent": 34, "width_of_hyperbolic_range_eV": 0.0, "absorption_of_a_small_sphere_in_water_um2_per_um3": {"400 to 700 nm": 13, "700 to 1350 nm": 5.6}, "mean_interband_ε2_from_800_to_2500_nm": 25}, "ground_state": {"method": "r²SCAN", "program": "dft", "energy_above_hull_meV_per_atom": 75, "magnetic_order": "none"}, "notes_on_the_results": {"notes": ["The free electrons' plasma energy is 2.58 eV (2.8 across c and 2.1 along c). The plasmon is given for light polarised across c, where the crystal conducts best. That polarisation's ε₁ first rises through zero at 0.40 eV, but with an ε₂ of 18 that is too damped to count as a plasmon. The lowest zero that is sharp, or has little loss, is the plasmon at 19.17 eV.", "Up to 8 eV, the mean ε₂ of the transitions between bands has local peaks of 34 at 0.8 eV and 16 at 4.5 eV. For light polarised across c, the ε₂ of the transitions between bands is already over 1 at 0.3 eV, the lowest energy that is looked at, so no onset is given. A clear window, in which it stays under 1 just above the plasmon, is looked for only where the plasmon lies under 5 eV.", "At 633 nm, depending on the polarisation, it reflects 43% across c and 46% along c, a contrast of 2 points by the unrounded values.", "The absorption of a small sphere of it in water has no strong, clear peak between 0.5 and 5 eV, but rises to 42 μm² per μm³ by 5 eV. The sphere's plasmon needs ε₁ near −3.5 and a small ε₂.", "From 6.58 eV to 7.22 eV, ε₁ is negative for one polarisation and positive for another, and that is the widest of several such stretches. But to count as hyperbolic it has to be larger in size than ε₂ in both, and no such range is 0.05 eV wide. Within that stretch it comes nearest at 6.76 eV, where ε is 0.47 + 7.6i across c and −1.3 + 9.9i along c."]}, "run_times": {"this_property": ["r²SCAN single point with independent-particle optics (4 atoms, 864 k-points, 62 bands, k·p interpolation between the k-points): 1.7 min on 4 vCPUs (Intel Xeon)."]}}